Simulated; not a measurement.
{"property": "capture of carriers at a defect's level", "host": "fluorite CaF₂", "formula": "CaF2", "space_group": "Fm-3m", "defect": "La on a site of Ca", "symbol": "La_Ca", "level": "(0/-1)", "method": "Every value is calculated by DFT, and not measured, in our plane-wave PAW DFT code. Each is under its method's name: the screened hybrid HSE06; DD-r²SCAN, which is r²SCAN with a share of 1/ε∞ = 0.456 of unscreened exact exchange; the middle-range hybrid HISS; or plain r²SCAN, whose gap is too narrow. The cell has 120 sites, on r²SCAN's lattice, with one mean-value k-point and smooth cutoffs centred on 510 eV (HSE06 and HISS) and 570 eV (DD-r²SCAN and r²SCAN). Each charge's start came from a search of many sites, shapes and spins in r²SCAN and HSE06, on an earlier build. HSE06 relaxed those starts. To find two states that a downhill path joins, one charge's structure is then given the other charge and relaxed. Each method relaxed both states at those spins, and followed each along the line through the minima, with closed shells kept unpolarised. Lower electronic states were searched for at both minima's structures, and not at the other points. The points take a looser SCF tolerance than the default, which moved a test's energy by under 0.2 meV. Where the carrier leaves its orbital on the defect, the difference of the two curves is extended as a straight line. Levels have Kumagai and Oba's correction (Phys. Rev. B 89, 195205), and count from that method's own band edges. The ions beyond the cell are added, as a second vibration that a point charge displaces, to the relaxation energies, Huang–Rhys factors, light, barriers and cross-sections. Cross-sections follow Alkauskas, Yan and Van de Walle (Phys. Rev. B 90, 075202), on each method's anharmonic curves. All take HSE06's electron–phonon coupling with the bands within 26 meV of the edge, uncorrected for the cell's charge, and a point charge's Sommerfeld factor at HSE06's harmonic mean mass. That analysis is by our own code. There is no spin–orbit coupling, dispersion term, vibrational entropy or narrowing of the gap by vibrations.", "lab_check": {"result": "This kind missed most of the marks that were set before it was compared with measurements. Only its levels passed. The figures are HSE06's, mostly for Si, Ge and GaN, and no gate oxide or silicon nitride was checked.", "levels": "Passed in HSE06 and DD-r²SCAN, and missed in the other two. 55 of 57 were found, and missed by 0.13 eV on average (10% of the gap), and by up to 0.67. DD-r²SCAN's missed by 0.13, HISS's by 0.18 and r²SCAN's by 0.28. Differences within a host missed by 0.14 eV, which is 90% of their mean size, though those over 0.2 eV had the right sign in 93% of pairs. The only three in oxides (Ga₂O₃ and ZnO) were all about 0.4 eV too shallow (34 to 71% of their depth). HSE06's gaps of GaN and AlN are 8% too narrow, and the other hybrids' 5 to 16% too wide. Oxides' gaps may be further off.", "relaxation_energies": "Missed. 20 were too large by 0.17 eV on average (53% of the measured mean), as an offset and not a factor, and the other hybrids' were larger still. In GaN about 0.07 eV of that comes from how the measured ones are defined. Changes within a host were good to 28%, and those over 0.1 eV had the right sign in 96% of pairs. Ten phonon energies were 37% too low, largely as they leave out the ions beyond the cell.", "light": "Missed. All 16 energies were too low, by 0.45 eV on average (17%; DD-r²SCAN's missed by 12% and HISS's by 11%) and by up to 1.3 in ZnO, though changes over 0.2 eV within a host all had the right sign. Ten widths in GaN were within 11% on average, but their order was unreliable.", "cross_sections": "Missed badly. 30 of 44 got a value. The 16 that release under three times their relaxation energy were off by a median factor of 10, and by up to 10⁵. The other 14 were off by a median factor of about 6,000, and by up to 10¹⁰ or more, nearly all too low, as were all 7 at attractive centres.", "barriers": "Missed. The cross-sections' own had a value for only 11, which missed by 0.02 eV on average, or as much as their size. Of the 16 classical barriers on the curves, 8 were under 0.1 eV, and the rest were 0.12 to 2.3 eV. So a high barrier or a small cross-section here doesn't show that the real capture is slow."}, "known_error": "A random sample, of 69 levels of 25 defects, was repeated in HSE06 in a cell about twice as large, at one k-point. In gaps over 2 eV the levels moved by 0.3% of the gap on average, the relaxation energies by 1.5% of their mean and the barriers by 5% of theirs. In narrower gaps those were 1.3%, 7% and 27%, the last mostly in a few cases. Cross-sections typically moved under twofold, but at worst by over 10⁵ (in Ge). By the later, fuller set of those repeats, about one in nine distances between the minima, and one in seven Huang–Rhys factors, moved by 10% or more. Searching 26 crossings in all coordinates changed their barriers by about 20% of their mean, and lowered 5 by over 0.1 eV. In a small cell, VASP's HSE06 repeated 172 sums of the two relaxation energies to 0.3% of their mean in the wider gaps, and to 0.5% in the narrower. In one more it ended in another electronic state, and was 55% higher. A barrier that rests on an extended curve is rough. Searching 61 defects again, with three times the random moves, found a lower state at 7 of their 183 stable charges (4%).", "definitions": "Q is the mass-weighted distance along the straight line from the higher charge's minimum (x = 0) to the lower's (x = 1). A charge's relaxation energy is its energy at the other's structure above its own minimum. Its phonon energy is from the cell's curvature along Q about that minimum, and its Huang–Rhys factor counts the phonons in its relaxation. A barrier on the curves is the least classical energy at which the two states meet, with the carrier at its band's edge. Tunnelling or a crossing off the line can make a real activation energy far lower, and a repulsive centre's field adds to it. Marcus's is (released − λ)²/4λ, for the mean relaxation energy λ, where the two are within twofold. A capture is inverted if it releases more than the final charge's relaxation energy. Light's energies are vertical ones, between the level and that band's edge. They're given where they lie in the gap and both charges keep the carrier on the defect, and don't show that it glows. A width is at half height, for a Gaussian. It takes one vibration along the line for all those in the cell, and so is narrower than they would give wherever soft and stiff ones both take part. A cross-section is for direct capture by many phonons alone, into one final structure, and is the coefficient over √(3kT/m), with the density-of-states mass. It leaves out capture through excited or hydrogen-like states, other vibrations, Auger capture and light, so a real one can be far larger. The carrier is taken to be in its band, though many oxides trap holes by themselves. A host's atom between the sites, with an empty site beside it, has sometimes just swung aside by about 1 Å, with its bonds whole. A small v is a vacancy.", "notes_with_values_in_HSE06_unless_they_name_another_method": ["Some of these results are doubtful; see the notes after them."], "band_gap_eV": {"HSE06": 9.44, "DD-r²SCAN": 12.76, "HISS": 10.6, "r²SCAN": 8.03}, "level_above_valence_band_eV": {"HSE06": 9.43, "DD-r²SCAN": 12.04, "HISS": 10.49, "r²SCAN": 8.27}, "distance_between_the_minima_u½Å": {"HSE06": 2.2, "DD-r²SCAN": 2.36, "HISS": 2.3, "r²SCAN": 2.01}, "longest_move_of_an_atom_Å": {"HSE06": 0.12, "DD-r²SCAN": 0.12, "HISS": 0.12, "r²SCAN": 0.11}, "part_of_each_relaxation_energy_from_ions_beyond_the_cell_eV": 0.56, "states": [{"charge": 0, "net_spin_μB": 1, "structure_in_HSE06": "One La lies on an 8-fold site of Ca, with 8 F at 2.43 to 2.48 Å.", "relaxation_energy_eV": {"HSE06": 1.36, "DD-r²SCAN": 1.46, "HISS": 1.41, "r²SCAN": 1.25}, "phonon_energy_meV": {"HSE06": 36, "DD-r²SCAN": 35, "HISS": 35, "r²SCAN": 37}, "Huang_Rhys_factor": {"HSE06": 32.0, "DD-r²SCAN": 35.0, "HISS": 34.0, "r²SCAN": 28.0}}, {"charge": -1, "net_spin_μB": 0, "structure_in_HSE06": "One La lies on an 8-fold site of Ca, with 8 F at 2.43 to 2.54 Å.", "relaxation_is_a_rough_one_from_an_extended_curve_in": "HSE06 and r²SCAN", "relaxation_energy_eV": {"HSE06": 1.13, "DD-r²SCAN": 1.31, "HISS": 1.2, "r²SCAN": 0.96}, "phonon_energy_meV": {"HSE06": 36, "DD-r²SCAN": 37, "HISS": 36, "r²SCAN": 34}, "Huang_Rhys_factor": {"HSE06": 26.0, "DD-r²SCAN": 30.0, "HISS": 27.0, "r²SCAN": 21.0}}], "electron_capture": {"reaction": "La_Ca(0) + e⁻ → La_Ca(-1)", "centre": "neutral", "energy_released_eV": {"HSE06": 0.02, "DD-r²SCAN": 0.72, "HISS": 0.11, "r²SCAN": -0.24}, "barrier_on_the_curves_eV": {"DD-r²SCAN": 0.08}, "Marcus's_barrier_eV": {"HSE06": 0.3, "DD-r²SCAN": 0.08, "HISS": 0.27, "r²SCAN": 0.41}, "absorbed_light_that_frees_the_carrier_eV": {"HSE06": 1.38, "DD-r²SCAN": 2.18, "HISS": 1.52, "r²SCAN": 1.01}, "direct_multiphonon_cross_section_at_300_K_cm²": {"HSE06": 4e-19, "DD-r²SCAN": 4.4e-15, "HISS": 1.3e-18, "r²SCAN": 4e-21}, "its_range_among_the_hybrids_in_decades": 4.0, "in_HSE06": {"coupling_eV_per_u½Å": 0.1, "coupling_taken_at": "La_Ca(-1)", "Sommerfeld_factor_at_300_K": 1.0, "coefficient_at_300_K_cm³_per_s": 6.4e-12, "cross_section_cm²": {"150 K": 3.7e-22, "450 K": 8.5e-18}, "its_activation_energy_near_300_K_eV": 0.23}}, "hole_capture": {"reaction": "La_Ca(-1) + h⁺ → La_Ca(0)", "centre": "attractive", "energy_released_eV": {"HSE06": 9.43, "DD-r²SCAN": 12.04, "HISS": 10.49, "r²SCAN": 8.27}, "barrier_on_the_curves_eV": {"HSE06": "over 2.5", "DD-r²SCAN": "over 2.5", "HISS": "over 2.5", "r²SCAN": "over 2.5"}, "Marcus's_barrier_eV": {"HSE06": "over 2.5", "DD-r²SCAN": "over 2.5", "HISS": "over 2.5", "r²SCAN": "over 2.5"}, "emitted_light_eV": {"HSE06": 8.06, "DD-r²SCAN": 10.58, "HISS": 9.08, "r²SCAN": 7.02}, "its_width_at_0_K_eV": {"HSE06": 0.6, "DD-r²SCAN": 0.62, "HISS": 0.61, "r²SCAN": 0.59}, "doubts_on_the_cross_section": "In HSE06 the capture releases over three times its relaxation energy, where one vibration gives far too little, and other routes usually take over. The coupling along the line is very weak, as it is where symmetry forbids it, so other vibrations, or a band just past the edge, may carry the capture. An attractive centre often captures much faster through its hydrogen-like states.", "direct_multiphonon_cross_section_at_300_K_cm²": {"HSE06": "under 1e-24", "DD-r²SCAN": "under 1e-24", "HISS": "under 1e-24", "r²SCAN": "under 1e-24"}, "in_HSE06": {"coupling_eV_per_u½Å": 0.0005, "coupling_taken_at": "La_Ca(-1)", "Sommerfeld_factor_at_300_K": 31.0}}, "agreement_between_methods": {"the_level_lies": {"in the gap's upper half": "HSE06, DD-r²SCAN and HISS", "outside the gap": "r²SCAN"}, "the_lower_barrier_on_the_curves_is": {"the electron's": "HSE06, DD-r²SCAN, HISS and r²SCAN"}, "the_electron's_capture_is": {"not inverted": "HSE06, DD-r²SCAN, HISS and r²SCAN"}, "the_hole's_capture_is": {"inverted": "HSE06, DD-r²SCAN, HISS and r²SCAN"}, "range_of_λ_among_the_hybrids_as_percent_of_its_mean": 10}, "atoms_in_HSE06": {"orbital_that_takes_the_carrier": "By Löwdin's projections at x = 0.5 and one k-point, which can make like atoms differ, it has 52% on La1 (mostly d), 7% on Ca2 (mostly d), 7% on Ca4 (mostly d), 7% on Ca3 (mostly d), 7% on Ca1 (mostly d) and 5% on Ca5 (mostly d), and 3% on the half of the atoms that is furthest from the defect.", "bonds_and_near_distances_that_change_most_Å_from_0_to_-1": ["Ca2–F13 2.409 → 2.505", "Ca2–F11 2.405 → 2.494", "Ca4–F12 2.406 → 2.494", "F10–Ca4 2.403 → 2.491", "Ca3–F14 2.406 → 2.493", "Ca1–F9 2.402 → 2.487"], "columns": "atom | place at x = 0, in Å from the defect's middle | move to x = 1, in Å | moments at x = 0 and 1, in μB | Bader charges likewise", "nearest_atoms": ["La1 | 0.00 0.00 0.00 | 0.00 -0.06 0.00 | 0.42 0.00 | 1.86 1.39", "F1 | 1.49 -1.20 1.49 | 0.05 0.05 0.05 | 0.03 0.00 | -0.86 -0.86", "F2 | -1.49 -1.20 -1.49 | -0.05 0.05 -0.05 | 0.03 0.00 | -0.86 -0.86", "F3 | 1.49 -1.20 -1.49 | 0.05 0.05 -0.05 | 0.03 0.00 | -0.86 -0.86", "F4 | -1.49 -1.20 1.49 | -0.05 0.05 0.05 | 0.03 0.00 | -0.86 -0.86", "F5 | -1.39 1.50 1.39 | -0.02 0.01 0.01 | 0.01 0.00 | -0.85 -0.86", "F6 | 1.40 1.50 -1.39 | 0.02 0.01 -0.02 | 0.01 0.00 | -0.85 -0.86", "F7 | 1.39 1.50 1.40 | 0.02 0.01 0.02 | 0.01 0.00 | -0.85 -0.86", "F8 | -1.39 1.50 -1.40 | -0.01 0.01 -0.02 | 0.01 0.00 | -0.85 -0.86", "Ca1 | 0.00 -2.61 2.70 | 0.00 0.01 -0.12 | 0.07 0.00 | 1.70 1.64", "Ca2 | -2.69 -2.61 0.00 | 0.12 0.01 0.00 | 0.07 0.00 | 1.70 1.64", "Ca3 | 2.70 -2.60 0.00 | -0.12 0.01 0.00 | 0.07 0.00 | 1.70 1.64", "Ca4 | 0.00 -2.61 -2.70 | 0.00 0.01 0.12 | 0.07 0.00 | 1.70 1.64", "F9 | 1.36 -1.21 4.11 | 0.01 0.01 0.01 | 0.00 0.00 | -0.86 -0.86", "F10 | -1.36 -1.22 -4.11 | -0.01 0.01 -0.01 | 0.00 0.00 | -0.86 -0.86", "F11 | -4.11 -1.22 -1.36 | -0.02 0.01 0.00 | 0.00 0.00 | -0.85 -0.86", "F12 | 1.36 -1.21 -4.11 | 0.00 0.01 -0.02 | 0.00 0.00 | -0.86 -0.86", "F13 | -4.11 -1.22 1.36 | -0.02 0.02 0.01 | 0.00 0.00 | -0.85 -0.86", "F14 | 4.11 -1.21 -1.36 | 0.01 0.01 -0.01 | 0.00 0.00 | -0.85 -0.86", "Ca5 | 0.00 -5.26 0.00 | 0.00 0.08 0.00 | 0.04 0.00 | 1.71 1.68"]}, "curves_in_HSE06": {"columns": "x | Q in u½Å | the cell's energy in eV above its own minimum, of La_Ca(0) | of La_Ca(-1). Brackets mark a point that the curve leaves out, as one charge's electrons are changing their state there or before it, and a dash one that wasn't obtained.", "points": ["-2.54 | -5.59 | 3.261 | –", "-1.53 | -3.36 | 1.217 | (1.600)", "-0.92 | -2.03 | 0.563 | (1.156)", "-0.43 | -0.94 | 0.130 | (0.831)", "0.00 | 0.00 | 0.000 | (0.524)", "0.25 | 0.55 | 0.048 | 0.336", "0.50 | 1.10 | 0.195 | 0.165", "0.75 | 1.65 | 0.445 | 0.044", "1.00 | 2.20 | 0.800 | 0.000", "1.45 | 3.19 | 1.716 | 0.158", "1.87 | 4.11 | 2.898 | 0.612", "2.31 | 5.06 | 4.452 | 1.409", "2.75 | 6.05 | 6.435 | 2.608"]}, "host_crystal": {"primitive_cell_Å": ["2.7193 -2.7193 0.0000", "-2.7193 0.0000 -2.7193", "2.7193 2.7193 0.0000"], "supercell_matrix": [[-4, -3, -1], [-2, 2, 1], [-2, -3, -4]], "nearest_image_Å": 12.8, "means_over_directions_in_r²SCAN": {"optical_permittivity": 2.19, "static_permittivity": 7.24, "mean_longitudinal_optical_phonon_meV": 59}, "masses_of_one_band_and_valley_in_HSE06": {"electron": {"density_of_states": 0.55, "harmonic_mean": 0.55}, "hole": {"density_of_states": 3.4, "harmonic_mean": 1.9}}}, "notes_on_the_results": {"notes_with_values_in_HSE06_unless_they_name_another_method": ["This La_Ca(-1) lies 0.64 eV above the lowest that was found at that charge, and so is metastable. The level between the two charges' lowest states is at 8.78 eV from the valence band's edge.", "At the other charge's structure La_Ca(-1) has a lower electronic state than the one whose values are given: by 0.40 eV in DD-r²SCAN (net spin 2 μB) and 0.20 eV in HISS (net spin 2 μB).", "In r²SCAN the level lies outside the gap, so one of the two charges would give up its carrier to a band."]}, "run_times": ["HSE06 relaxation and search for lower electronic states in our DFT code, 4 runs (120 atoms): 19 to 41 s each on one H100.", "HSE06 in our DFT code: both charges' relaxations, the points of both curves, and the searches for lower electronic states (120 atoms): 166 s on one H100.", "HSE06 relaxation of the perfect supercell, and band edges in the primitive cell, in our DFT code (120 atoms): 10 s on one H100.", "HSE06 electron–phonon couplings with the band edges in our DFT code (120 atoms): 69 s on one H100.", "DD-r²SCAN in our DFT code: both charges' relaxations, the points of both curves, and the searches for lower electronic states (120 atoms): 288 s on one H100.", "DD-r²SCAN relaxation of the perfect supercell, and band edges in the primitive cell, in our DFT code (120 atoms): 18 s on one H100.", "HISS in our DFT code: both charges' relaxations, the points of both curves, and the searches for lower electronic states (120 atoms): 219 s on one H100.", "HISS relaxation of the perfect supercell, and band edges in the primitive cell, in our DFT code (120 atoms): 21 s on one H100.", "r²SCAN in our DFT code: both charges' relaxations, the points of both curves, and the searches for lower electronic states (120 atoms): 1,301 s on 32 vCPUs (AMD EPYC 9755).", "r²SCAN relaxation of the perfect supercell, and band edges in the primitive cell, in our DFT code (120 atoms): 43 s on 32 vCPUs (Intel Xeon)."]}